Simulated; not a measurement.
{"formula": "Mg3Fe2O5", "space_group": "P-1", "property": "relaxed structure and formation energy", "method": {"name": "r²SCAN+U (U = 2.5 eV on Fe)", "program": "dft", "known_error": "On oxides and halides with a U in our tests, it missed measured formation enthalpies by 0.03 eV per atom and volumes by 1% on average. Its competing phases and elements may have used any of our builds. Put on one zero, their energies agreed within 0.13 meV per atom in nine of ten, but about one magnetic run in fifty ended in another state."}, "notes": ["A learned potential took the relaxation's first steps, and DFT finished it. No distortion of lower symmetry was looked for, except any that an order of spins or orbitals brings, so the crystal may be unstable against one.", "The hull is built from a list of measured and predicted phases of these elements, in the same method. Most of those were relaxed by a learned potential and then loosely by DFT, which in a few left the potential's cell as it was.", "The energies of the metals with a U, and of O₂, F₂ and Cl₂, each have a shift that is fitted to measured formation enthalpies.", "A label such as Mg1 counts that element's sites, in the structure's order.", "The crystal's structure is within 0.1 Å of space group C2/m.", "The formation energy is relative to hcp Mg, Fe's fitted energy and O₂'s fitted energy.", "Its gap is called direct or indirect in the zone of the magnetic cell, which is twice as large as the crystal's primitive cell and folds its bands.", "In our tests on oxides, the gap in r²SCAN with a U missed measured ones by 0.5 eV on average, and was about as often too wide as too narrow.", "r²SCAN+U can choose the wrong magnetic order, or give one to a crystal that really has none.", "With a U, an order of the d orbitals can distort a crystal far more than it really does."], "caution": "Some of these results are doubtful; see the notes after them.", "values": {"formation_energy_eV_per_atom": -2.391, "energy_above_hull_meV_per_atom": 16, "band_gap_eV": 2.62, "gap_is_direct": false, "least_direct_gap_eV": 2.65, "density_g_per_cm3": 4.54, "volume_Å3_per_atom": 9.68, "magnetic_order": "antiferromagnetic", "kind_of_order_is_decided_in_this_method": true, "net_moment_μB_per_formula_unit": 0.0, "dimensions_of_bonding": 3, "is_polar": false, "nearest_neighbours_Å": {"Mg–O": 2.08, "Fe–O": 2.1}, "neighbours": {"Mg1": "6 O (2 at 2.08, 2 at 2.10 and 2 at 2.15 Å) [MgO₆ octahedron]", "Mg2": "6 O at 2.10 to 2.13 Å [MgO₆ octahedron]", "Fe": "6 O at 2.10 to 2.23 Å [FeO₆ octahedron, angles 88 to 94°]", "O1": "4 Mg (2 at 2.10 and 2 at 2.13 Å) and 2 Fe at 2.15 Å", "O2": "4 Mg (1 at 2.08, 2 at 2.10 and 1 at 2.11 Å) and 2 Fe at 2.15 and 2.22 Å", "O3": "3 Fe (2 at 2.10 and 1 at 2.23 Å) and 3 Mg (1 at 2.12, 1 at 2.13 and 1 at 2.15 Å)"}, "shortest_distances_of_other_pairs_Å": {"Mg–Fe": 2.96, "Fe–Fe": 2.98, "Mg–Mg": 2.98}, "lowest_mixture_of_other_formulas": [{"formula": "MgO", "space_group": "Fm-3m", "share_of_atoms": 0.467, "formation_energy_eV_per_atom": -3.047, "structure_is_from": "the Materials Project"}, {"formula": "MgFe2O4", "space_group": "P4_122", "share_of_atoms": 0.467, "formation_energy_eV_per_atom": -2.111, "structure_is_from": "the Materials Project"}, {"formula": "Fe", "share_of_atoms": 0.067}], "energy_above_that_mixture_meV_per_atom": 16}, "structure": {"cell": {"a": 4.206, "b": 5.21, "c": 5.233, "alpha": 81.6, "beta": 66.64, "gamma": 66.86}, "sites": [["Mg", "1a", 0, 0, 0], ["Mg", "2i", 0.3992, 0.8032, 0.3953], ["Fe", "2i", 0.1959, 0.4025, 0.2044], ["O", "1d", 0.5, 0, 0], ["O", "2i", 0.1038, 0.186, 0.6112], ["O", "2i", 0.3055, 0.6031, 0.7871]], "relaxed_in": "r²SCAN+U (U = 2.5 eV on Fe)", "before_relaxation": {"source": "a calculated one from the Materials Project", "space_group": "C2/m", "cell": {"a": 9.504, "b": 4.215, "c": 6.665, "beta": 134.39}, "sites": [["Mg", "2a", 0, 0, 0], ["Mg", "4i", 0.2033, 0, 0.8022], ["Fe", "4i", 0.3968, 0, 0.5901], ["O", "2b", 0, 0.5, 0], ["O", "4i", 0.0899, 0, 0.395], ["O", "4i", 0.2873, 0, 0.1867]]}}, "notes_on_the_results": {"notes": ["The crystal's relaxation began in space group C2/m with 10 atoms in the primitive cell, and didn't keep that symmetry.", "Through its 6 O, each Mg shares edges with 6 Mg and 6 Fe, and corners with 4 Mg (Mg–O–Mg 176 to 180°) and 2 Fe. Through its 6 O, Fe shares edges with 9 Mg and 3 Fe, and corners with 3 Mg and 3 Fe (Fe–O–Fe 177 to 180°).", "Learned potentials relaxed some other structures of this formula and put them higher, and DFT didn't calculate them, so one may still be lower.", "The lowest calculated mixture of competing phases rests on the fitted energy of Fe, with which that metal's compounds are usually off by 0.1 eV for each of its atoms, and seldom by over 0.3. Alloys and other metal-rich compounds of Fe are left out in r²SCAN+U, and one of them might lower the mixture.", "Occupations of the d shells' natural orbitals, out of 1 for each spin, with U = 2.5 eV on Fe: Fe, majority 1.00 × 4, 0.99 and minority 0.98, 0.14, 0.10, 0.05, 0.04.", "The electrons with a U may settle in several states, and this is the lowest that a search found in this cell. The orbitals with a U have less symmetry than the starting structure, and the atoms were free to follow."]}, "run_times": {"relaxation_and_ground_state": ["The learned potential PET-OMat, first guess at the structure, which DFT may not use (10 atoms): 12 s on 4 vCPUs (Intel Xeon).", "r²SCAN+U single point (10 atoms, 96 k-points, spin-polarised): 15 s on 4 vCPUs (AMD EPYC).", "r²SCAN+U search for the lowest filling of the orbitals, 3 runs (spin-polarised, light settings): from 8 s (20 atoms, 18 k-points) to 2.3 min (10 atoms, 36 k-points) on 4 vCPUs (AMD EPYC), summing to 3.1 min.", "r²SCAN+U single point, 15 runs: from 8 s (20 atoms, 36 k-points, spin-polarised, light settings) to 28 s (10 atoms, 120 k-points, spin-polarised, light settings) on 4 vCPUs (AMD EPYC), summing to 3.8 min.", "r²SCAN+U single point, 17 runs (spin-polarised): from 8 s (20 atoms, 72 k-points, light settings) to 30 s (20 atoms, 320 k-points) on 16 vCPUs, summing to 3.4 min.", "r²SCAN+U relaxation, 6 runs (spin-polarised): from 12 s (10 atoms, 120 k-points, 5 steps) to 2.8 min (40 atoms, 160 k-points, 6 steps) on 16 vCPUs (AMD EPYC), summing to 5.2 min.", "r²SCAN+U single point with band energies, 2 runs (20 atoms, 320 k-points, spin-polarised): 28 s (bands at 60 k-points) and 36 s (bands at 185 k-points) on 16 vCPUs (AMD EPYC).", "Together these used 3.1 vCPU-hours."]}}